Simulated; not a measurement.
{"material": "amorphous La₀.₆Zn₀.₄O₁.₃ on GaN", "family": "amorphous insulators on GaN and silicon carbide", "design": {"channel": "GaN", "host": "La", "guest": "Zn", "share": 0.4, "nitrogen": 0}, "what": "one cell of amorphous La₀.₆Zn₀.₄O₁.₃", "formula": "La28Zn19O61", "method": "Quenched from the melt with the learned potential PET-MAD, which also gave the vibrations, and relaxed with its cell in r²SCAN (our DFT code). The gap with vibrations is from one snapshot, so its difference from the gap at rest is noisy. A gap is at Γ. It passes over one filled level for every 20 anions, and up to as many empty ones that are spread over fewer than ten atoms. The optical permittivity is from r²SCAN in VASP.", "check_against_measurements": {"summary": "Barriers for holes were compared with 18 photoemission values from three groups, mostly of simple oxides on GaN. A change of insulator within one group's values was 0.63 eV off, against 1.03 eV for predicting no change, but among the metal oxides alone it was hardly better than predicting no change. Barriers for electrons failed the same check (1.6 eV off, no better than no change), and oxynitrides, the interface's own dipole and the other properties are unchecked.", "properties": {"barrier for holes": {"bar": "missed, with an error in a change of 0.63 eV, where 0.5 was allowed and predicting no change gives 1.03", "least_change_taken_as_resolved": "0.65 eV"}}, "failed": {"barrier for electrons": "an error in a change of 1.63 eV, against a bar of 0.50 and 1.60 for predicting no change"}}, "caveats": ["The hybrid's gaps of these glasses can miss those of real films by about 2 eV either way. Silica's is 9.9 eV against a measured 8.9 (Afanas'ev and Stesmans, 2000), and MgO's barriers on GaN are 2.3 eV for holes and 0.1 for electrons, against a measured 1.2 and 2.8 (Supardan and colleagues, 2019)."], "caution": "Some of these results are doubtful; see the notes after them.", "quench_ps": 14.4, "partly_crystallised": false, "density_g_cm3": 5.717, "optical_permittivity_zz": 3.968, "gap_ev": {"r2scan": 3.086, "hse06": 4.155, "dielectric_dependent_pbe0": 4.904, "dielectric_dependent_pbe0_with_vibrations": 4.623}, "cations": {"La": {"anions_around": 6.357, "median_bond_angstrom": 2.466}, "Zn": {"anions_around": 3.842, "median_bond_angstrom": 1.962}}, "largest_force_left_ev_angstrom": 0.039, "structure_from_learned_potential": {"lattice_angstrom": [[12.119, 0.0, 0.0], [0.0, 12.119, 0.0], [0.0, 0.0, 12.119]], "sites_fractional": [["La", 0.6638, 0.6649, 0.12], ["O", 0.7937, 0.2907, 0.5714], ["O", 0.0054, 0.3986, 0.0382], ["La", 0.9305, 0.019, 0.795], ["Zn", 0.1136, 0.3786, 0.161], ["O", 0.1936, 0.2599, 0.4907], ["O", 0.088, 0.9066, 0.1873], ["Zn", 0.3321, 0.3707, 0.0724], ["O", 0.674, 0.5054, 0.9982], ["O", 0.8623, 0.6233, 0.1349], ["O", 0.7425, 0.4035, 0.7779], ["O", 0.7731, 0.654, 0.8033], ["O", 0.7314, 0.9826, 0.8785], ["O", 0.421, 0.1016, 0.3864], ["Zn", 0.1994, 0.1075, 0.11], ["La", 0.6627, 0.8164, 0.7788], ["Zn", 0.0103, 0.9639, 0.0561], ["O", 0.5233, 0.5252, 0.7677], ["La", 0.9067, 0.6983, 0.9494], ["La", 0.1633, 0.5667, 0.9815], ["O", 0.872, 0.5101, 0.4272], ["La", 0.6231, 0.3288, 0.6487], ["La", 0.7956, 0.0982, 0.537], ["Zn", 0.5438, 0.4082, 0.0088], ["Zn", 0.6989, 0.4987, 0.4118], ["Zn", 0.8926, 0.2912, 0.7053], ["O", 0.4689, 0.3644, 0.1578], ["La", 0.0064, 0.339, 0.49], ["O", 0.2341, 0.4828, 0.1536], ["O", 0.3292, 0.825, 0.0231], ["O", 0.822, 0.1303, 0.3453], ["O", 0.1326, 0.1299, 0.264], ["La", 0.1692, 0.1038, 0.6089], ["La", 0.4418, 0.6607, 0.9162], ["O", 0.1811, 0.4294, 0.8445], ["Zn", 0.6631, 0.5402, 0.841], ["O", 0.6557, 0.9627, 0.4604], ["O", 0.4211, 0.8461, 0.5096], ["O", 0.0695, 0.7108, 0.073], ["La", 0.8197, 0.5561, 0.6422], ["La", 0.2558, 0.7654, 0.4313], ["O", 0.0649, 0.7253, 0.3842], ["La", 0.0078, 0.842, 0.5575], ["La", 0.8161, 0.3605, 0.9603], ["La", 0.606, 0.1298, 0.8688], ["Zn", 0.1956, 0.7956, 0.123], ["O", 0.1924, 0.746, 0.6138], ["La", 0.2746, 0.8416, 0.7495], ["O", 0.6165, 0.7432, 0.948], ["O", 0.9056, 0.222, 0.8498], ["Zn", 0.4171, 0.7871, 0.1596], ["La", 0.7233, 0.9681, 0.2709], ["La", 0.9515, 0.7718, 0.2384], ["O", 0.5268, 0.8673, 0.2483], ["La", 0.8791, 0.4665, 0.2308], ["O", 0.9371, 0.8869, 0.9368], ["O", 0.3998, 0.4569, 0.9561], ["O", 0.6749, 0.7287, 0.5968], ["O", 0.3371, 0.0166, 0.6682], ["O", 0.2156, 0.268, 0.0838], ["O", 0.6814, 0.4797, 0.2632], ["O", 0.328, 0.5003, 0.6226], ["O", 0.4437, 0.0361, 0.8942], ["O", 0.288, 0.7392, 0.2443], ["O", 0.4707, 0.7713, 0.7512], ["O", 0.8128, 0.3044, 0.1492], ["O", 0.0237, 0.3474, 0.2885], ["O", 0.6394, 0.1238, 0.6566], ["O", 0.2307, 0.2091, 0.7735], ["O", 0.3382, 0.0456, 0.1518], ["La", 0.9459, 0.1724, 0.2096], ["O", 0.8594, 0.8526, 0.3977], ["Zn", 0.1332, 0.9842, 0.3167], ["Zn", 0.4642, 0.0261, 0.2492], ["Zn", 0.7859, 0.9329, 0.0167], ["O", 0.4805, 0.2445, 0.7677], ["O", 0.9785, 0.1558, 0.6212], ["Zn", 0.504, 0.7969, 0.3853], ["Zn", 0.7483, 0.8373, 0.513], ["O", 0.9739, 0.423, 0.6628], ["O", 0.1592, 0.9446, 0.4605], ["O", 0.3637, 0.3912, 0.3808], ["O", 0.9685, 0.6636, 0.6032], ["O", 0.8669, 0.0254, 0.1239], ["O", 0.0823, 0.0936, 0.0034], ["O", 0.454, 0.6479, 0.4055], ["La", 0.4893, 0.021, 0.545], ["La", 0.6315, 0.2728, 0.2014], ["O", 0.2609, 0.6649, 0.8392], ["O", 0.8437, 0.926, 0.6455], ["Zn", 0.3761, 0.9753, 0.0168], ["O", 0.5992, 0.0916, 0.1934], ["La", 0.1011, 0.266, 0.9066], ["O", 0.122, 0.4949, 0.4948], ["La", 0.3556, 0.3927, 0.7771], ["La", 0.1271, 0.5665, 0.6931], ["Zn", 0.2659, 0.4222, 0.499], ["La", 0.2945, 0.2278, 0.3238], ["O", 0.7693, 0.8277, 0.1359], ["O", 0.0216, 0.6032, 0.8541], ["O", 0.4745, 0.6419, 0.1159], ["O", 0.6393, 0.4957, 0.5496], ["La", 0.4943, 0.6331, 0.6006], ["Zn", 0.3628, 0.1241, 0.7874], ["O", 0.6365, 0.2723, 0.9974], ["Zn", 0.007, 0.5981, 0.4548], ["La", 0.3936, 0.5354, 0.2589], ["O", 0.0923, 0.948, 0.7127]]}, "structure_after_r2scan": {"lattice_angstrom": [[12.129, -0.187, -0.198], [-0.187, 12.013, 0.084], [-0.198, 0.084, 12.182]], "sites_fractional": [["La", 0.6658, 0.6462, 0.1413], ["O", 0.8082, 0.2608, 0.6054], ["O", 0.9695, 0.4368, 0.0448], ["La", 0.9241, 0.0202, 0.8334], ["Zn", 0.0983, 0.3975, 0.1373], ["O", 0.2025, 0.2844, 0.4907], ["O", 0.0989, 0.902, 0.1942], ["Zn", 0.3277, 0.3718, 0.0648], ["O", 0.6849, 0.5003, 0.0055], ["O", 0.8576, 0.6384, 0.1704], ["O", 0.7612, 0.394, 0.7873], ["O", 0.7985, 0.6387, 0.8061], ["O", 0.7154, 0.997, 0.9025], ["O", 0.4086, 0.137, 0.3381], ["Zn", 0.1842, 0.1134, 0.0938], ["La", 0.7048, 0.8073, 0.7715], ["Zn", 0.9996, 0.9652, 0.0729], ["O", 0.5437, 0.5189, 0.7719], ["La", 0.9242, 0.6576, 0.9729], ["La", 0.2086, 0.6072, 0.9831], ["O", 0.8906, 0.497, 0.4371], ["La", 0.6286, 0.3015, 0.6574], ["La", 0.7938, 0.0906, 0.5246], ["Zn", 0.5494, 0.4022, 0.0228], ["Zn", 0.643, 0.512, 0.4024], ["Zn", 0.8921, 0.3154, 0.7299], ["O", 0.4597, 0.3589, 0.1638], ["La", 0.0173, 0.352, 0.492], ["O", 0.2405, 0.4792, 0.1492], ["O", 0.298, 0.8016, 0.0452], ["O", 0.7471, 0.1396, 0.3394], ["O", 0.1404, 0.1304, 0.248], ["La", 0.1694, 0.1104, 0.5859], ["La", 0.4821, 0.6563, 0.9076], ["O", 0.2027, 0.4407, 0.8514], ["Zn", 0.6883, 0.525, 0.8461], ["O", 0.6221, 0.9141, 0.4519], ["O", 0.4091, 0.7979, 0.5216], ["O", 0.0754, 0.6843, 0.0914], ["La", 0.8222, 0.5493, 0.6341], ["La", 0.2313, 0.7421, 0.4434], ["O", 0.0419, 0.748, 0.3946], ["La", 0.0013, 0.857, 0.5685], ["La", 0.8134, 0.3322, 0.9787], ["La", 0.561, 0.096, 0.9505], ["Zn", 0.1844, 0.7756, 0.1637], ["O", 0.183, 0.7696, 0.6267], ["La", 0.3421, 0.843, 0.7139], ["O", 0.6575, 0.7489, 0.9563], ["O", 0.9221, 0.2188, 0.8541], ["Zn", 0.4089, 0.7914, 0.1673], ["La", 0.6855, 0.9676, 0.2679], ["La", 0.9282, 0.8067, 0.2514], ["O", 0.4784, 0.8949, 0.268], ["La", 0.8817, 0.4654, 0.2414], ["O", 0.9093, 0.8655, 0.9679], ["O", 0.4141, 0.4595, 0.9596], ["O", 0.6997, 0.7035, 0.597], ["O", 0.3462, 0.036, 0.628], ["O", 0.1953, 0.2782, 0.0645], ["O", 0.6795, 0.4667, 0.2639], ["O", 0.3421, 0.5086, 0.6333], ["O", 0.399, 0.9865, 0.8601], ["O", 0.2973, 0.7142, 0.2666], ["O", 0.5184, 0.7632, 0.7418], ["O", 0.8161, 0.2913, 0.1701], ["O", 0.0417, 0.3533, 0.2844], ["O", 0.6054, 0.1401, 0.5619], ["O", 0.242, 0.2149, 0.76], ["O", 0.3341, 0.065, 0.0844], ["La", 0.9386, 0.1647, 0.268], ["O", 0.852, 0.8893, 0.416], ["Zn", 0.1462, 0.9905, 0.318], ["Zn", 0.4309, 0.046, 0.2097], ["Zn", 0.7508, 0.8807, 0.013], ["O", 0.4968, 0.2239, 0.7942], ["O", 0.9765, 0.1588, 0.4631], ["Zn", 0.5121, 0.7943, 0.3972], ["Zn", 0.7444, 0.8279, 0.5133], ["O", 0.9976, 0.4217, 0.6719], ["O", 0.1673, 0.9484, 0.4624], ["O", 0.3692, 0.422, 0.3892], ["O", 0.9671, 0.6701, 0.6094], ["O", 0.8907, 0.0003, 0.1832], ["O", 0.0717, 0.073, 0.9783], ["O", 0.5455, 0.641, 0.374], ["La", 0.4707, 0.0288, 0.4875], ["La", 0.6297, 0.2629, 0.2218], ["O", 0.3094, 0.6809, 0.8267], ["O", 0.8232, 0.9273, 0.6591], ["Zn", 0.3221, 0.9433, 0.9865], ["O", 0.5789, 0.0814, 0.1474], ["La", 0.1154, 0.2707, 0.884], ["O", 0.1468, 0.5422, 0.4945], ["La", 0.3713, 0.3912, 0.7825], ["La", 0.1397, 0.5835, 0.7025], ["Zn", 0.2721, 0.4397, 0.507], ["La", 0.2755, 0.2706, 0.3073], ["O", 0.7348, 0.8266, 0.1637], ["O", 0.0642, 0.6351, 0.8639], ["O", 0.4759, 0.6596, 0.1074], ["O", 0.6377, 0.4694, 0.5495], ["La", 0.5128, 0.619, 0.5993], ["Zn", 0.3719, 0.1199, 0.7644], ["O", 0.6308, 0.2663, 0.0162], ["Zn", 0.0034, 0.6099, 0.4622], ["La", 0.4019, 0.5427, 0.2513], ["O", 0.0475, 0.0124, 0.693]]}, "notes_on_the_results": {"known_limit": "Against 12 measured cases on GaN and SiC, ten of this method's conduction edges were within about 0.8 eV, as often high as low. MgO's was about 3 eV too low, and that of an oxide of Al and Ti 1.5 eV too high. So a change in the barrier for electrons between insulators was no better than predicting none. "}, "run_times": ["r²SCAN and HSE06 on the channel's crystal in our DFT code (4 atoms): 11 s on 16 vCPUs (Intel Xeon).", "melt, quench and vibrations of the glass with PET-MAD, 6 runs (108 atoms): 960 to 1,277 s each on 4 vCPUs (Intel Xeon).", "r²SCAN relaxation of the glass in our DFT code, 6 runs (108 atoms): 142 to 634 s each on 16 vCPUs (AMD EPYC).", "levels of the glass in our DFT code, once with HSE06 and twice with dielectric-dependent PBE0, 6 runs (108 atoms): 348 to 656 s each on 16 vCPUs (AMD EPYC, Intel Xeon).", "melt and quench of the insulator on the channel with PET-MAD, 10 runs (285 atoms): 551 to 1,093 s each on 16 vCPUs (Intel Xeon).", "r²SCAN relaxation of the stack in our DFT code, 10 runs (375 atoms): 330 to 702 s each on 16 vCPUs (AMD EPYC, Intel Xeon)."]}